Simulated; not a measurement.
{"formula": "MoFe4Pt5", "space_group": "P4/mmm", "property": "Bader charges", "method": {"name": "r²SCAN, with Bader's analysis of the density", "program": "our DFT code", "known_error": "In our tests on over 100 crystals, our DFT code's and VASP's mean charges of an element differed by 0.01 e in the median, and by about 0.3 e at most, in perchlorates, where our DFT code's match a calculation with all the electrons."}, "notes": ["A Bader charge is not an oxidation state: in a salt it's usually smaller, and in an alloy it also counts how the atoms share the space.", "Our own script averages the atoms' charges, and gives any maximum of the density on a bond between two like atoms of a non-metal or metalloid to those atoms.", "Electrons between the atoms, as in an electride, count as an atom's unless the density has a maximum there.", "The values leave out spin–orbit coupling.", "The remaining notes are on the crystal's structure and ground state.", "r²SCAN puts the magnetic metals Cr, Fe and Co too low in energy beside many of their compounds, so one that has been made can seem unstable, most of all where that element is among its competing phases.", "r²SCAN can give a metal moments that are too large, or that the real one lacks, and can choose the wrong order."], "caution": "The crystal's structure or ground state is in some doubt; see the notes after the results.", "structure": {"cell": {"a": 2.73, "c": 18.994}, "sites": [["Mo", "1a", 0, 0, 0], ["Fe", "2g", 0, 0, 0.2058], ["Fe", "2g", 0, 0, 0.4019], ["Pt", "1d", 0.5, 0.5, 0.5], ["Pt", "2h", 0.5, 0.5, 0.1048], ["Pt", "2h", 0.5, 0.5, 0.3037]], "relaxed_in": "r²SCAN", "starting_structure": "a calculated one from the Alexandria database"}, "values": {"mean_charges_e": {"Mo": 0.88, "Fe": 0.76, "Pt": -0.78}, "mean_basin_volumes_Å3": {"Mo": 12.8, "Fe": 10.2, "Pt": 17.6}}, "ground_state": {"method": "r²SCAN", "program": "our DFT code", "energy_above_hull_meV_per_atom": 9, "magnetic_order": "antiferromagnetic", "kind_of_order_is_decided_in_this_method": false}, "notes_on_the_results": {"notes": ["The remaining notes are on the crystal's structure and ground state.", "The magnetic order is undecided, since the lowest states are too close to rank with confidence."]}, "run_times": {"this_property": ["Our DFT code, r²SCAN single point with Bader charges (20 atoms, 338 k-points, spin-polarised): 55 s on 16 vCPUs (AMD EPYC)."]}}